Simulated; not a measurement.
{"formula": "BaSrAg2Te2F2", "space_group": "P4mm", "property": "point defect", "of": {"defect": "Cd on Ag's site"}, "method": {"name": "HSE06 supercell at one k-point, with the atoms held where r²SCAN left them after a search in PBEsol, and corrected for its size", "program": "VASP 6.6.1, with our DFT code for the band gap and the permittivities, and pydefect 0.10.1 for the correction"}, "notes": ["Charges from +1 to −3 were calculated, in a supercell of 48 atoms whose images lie 9.9 Å apart. There, at one mean-value k-point, away from Γ, VASP relaxed 21 defect structures with PBEsol, and then, with r²SCAN, the best at each charge that the defect held. A relaxation stops, often at its first step in the second functional, once it is predicted to gain under 4 meV more in the first or 8 meV in the second, and that gain is counted. One that runs out of steps may have up to 50 meV left. The size correction (after Kumagai and Oba) uses a static permittivity of 13.2 to 13.9 by axis.", "Only the nearest neighbours are listed, so longer bonds may be left out.", "The remaining notes are on the crystal's structure and ground state.", "r²SCAN puts Cu's and Ag's filled d levels too high, so such a compound's gap is typically 0.6 to 1.1 eV too narrow, and can close.", "With spin–orbit coupling a gap in r²SCAN is usually too narrow, so it needn't be nearer the real one than the gap without."], "caution": "Some of these results are doubtful; see the notes after them.", "values": {"host_band_gap_eV": 2.29, "stable_charges": null, "transition_levels": [{"charges": "+1/-1", "above_valence_band_eV": null, "below_conduction_band_eV": null}]}, "structure": {"cell": {"a": 4.439, "c": 9.715}, "sites": [["Ag", "2c", 0.5, 0, 0], ["Ba", "1a", 0, 0, 0.3634], ["Sr", "1b", 0.5, 0.5, 0.6436], ["Te", "1a", 0, 0, 0.8091], ["Te", "1b", 0.5, 0.5, 0.1925], ["F", "2c", 0.5, 0, 0.5159]], "relaxed_in": "r²SCAN", "starting_structure": "a calculated one from the Open Quantum Materials Database"}, "ground_state": {"method": "r²SCAN", "program": "our DFT code", "energy_above_hull_meV_per_atom": 7, "magnetic_order": "none"}, "notes_on_the_results": {"notes": ["VASP then ran HSE06 on five of the defect's structures and on the perfect cell, with the atoms held. Those are the states that were stable in r²SCAN or might become so, and the hybrid hasn't tested any other charge. The valence-band top is the perfect cell's highest level, moved by r²SCAN's step from its k-point to the true top, and the gap of 2.3 eV is HSE06's by our DFT code. These values leave out spin–orbit coupling, which narrows the ground state's gap by 0.20 eV.", "As the Fermi level rises through the gap, the defect's charge seems to go from +1 to −1. (+1/−1) isn't settled: at a charge of 0, the study in r²SCAN, with self-interaction taken out, traps its electron, and the hybrid binds it less than that study does, and by under 0.6 eV if at all, on a structure from that study. Whatever that state's energy, the charges +1 and −1 cross 2.04 eV above the valence-band top and 0.25 eV below the conduction-band bottom, so the donor level is at least that deep. The charge of −1 may not be stable at all, since the state at a charge of 0 may lie lower.", "Counting from the valence-band top, the study from r²SCAN's energies, in the same gap, has (+1/0) at 1.74 eV; (0/−1) unsettled at 2.15 eV. That study's energy at a charge of 0 isn't plain r²SCAN's, whose self-interaction tends to spread a carrier. The trapped electron's energy is taken from its orbital, as calculated in the same structure without that carrier. Not all of that study's levels are settled.", "At a charge of +1, it has 4 Te at 2.84 to 2.87 Å and 4 Ag at 3.27 Å, where Ag had 4 Te at 2.90 Å and 4 Ag at 3.14 Å. At a charge of −1, it has 3 Ag at 2.81 to 2.95 Å, 4 Te at 3.06 to 3.22 Å and 1 Sr at 3.59 Å, where Ag had 4 Te at 2.90 Å and 4 Ag at 3.14 Å (of which 2 Ag are now 3.61 to 3.66 Å away), and lies 0.6 Å off the site, and one Ag atom has moved 1.1 Å towards the defect's site.", "With self-interaction taken out, the study in r²SCAN traps an electron 0.54 eV from the conduction-band bottom, at a charge of 0. Methods can differ by half an eV or more on such a carrier, even on one structure.", "These further numbers aren't settled. A state at a charge of 0 isn't counted, since a carrier is bound less than in r²SCAN with its self-interaction taken out. If it is counted, then by HSE06's own states, at +1, 0, −1 and −2, the metastable (+1/0) lies 0.17 eV below the conduction-band bottom."], "on_the_method": {"known_error": "Twenty donors' levels were 0.13 eV from measured ones on average, but the eight deeper than 0.1 eV were 0.3 off and the worst 1.2."}}, "run_times": {"this_property": ["Our DFT code, r²SCAN single point (8 atoms, 75 k-points): 8 s on 4 vCPUs (AMD EPYC).", "Our DFT code, HSE06 single point with band energies (8 atoms, 75 k-points, bands at 1 k-point): 39 s on 16 vCPUs (AMD EPYC).", "Our DFT code, r²SCAN single point with band energies (8 atoms, 147 k-points, bands at 4 k-points): 11 s on 4 vCPUs (AMD EPYC).", "Our DFT code, r²SCAN DFPT Γ-point phonons, permittivity and Born charges with their ground state (8 atoms, 72 k-points, 200-point k-mesh for the density and further k-points of its own for the field's response): 34 s on 16 vCPUs (AMD EPYC).", "pydefect, finite-size charge corrections, 29 runs: 2 to 4 s each on 4 vCPUs, summing to 73 s.", "Its runs, timed or not, include those on the perfect crystal, and the semilocal search for the defect's structures."]}}